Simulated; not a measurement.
{"step": "Sc(N(CH3)2)3* → Sc(N(CH3)2)2* + N(CH3)2*", "covered_by": "H*, 21 in the cell, or 10.3 a nm²", "face": "Al₃Sc(111)", "about": "Part of a network of reactions for the thermal atomic layer deposition of Al3Sc on itself. The slab was cut from the crystal at rev-vdW-DF2's lattice (a = 4.094 Å), and is 7.3 Å thick, with its lowest 50% of atoms held and Al and Sc outermost. In rev-vdW-DF2 it had the lowest surface energy of 9 endings of 5 low-index faces that aren't polar, each in its smallest cell, at chemical potentials midway between those of the film's equilibria with its two neighbouring solids. In rev-vdW-DF2's tests of this slab with Cl, CO and an adatom, a finer k-mesh than the energies' moved an energy of adsorption by up to 0.03 eV (2.3%), a wider cell (where the site was the same) by 0.04 eV (2.8%), and more held layers by 0.11 eV (7.6%), where the percentages are of those energies' mean size.", "method": "Plane-wave PAW DFT in our DFT code. rev-vdW-DF2 made the structures and vibrations, from starts that learned potentials proposed, and r²SCAN+rVV10, optB88-vdW and RPBE are single points on those structures. optB88-vdW is close kin to rev-vdW-DF2, so their agreement shows little. RPBE has no dispersion, so it binds large fragments too weakly, to the slab and to each other. A star marks what is adsorbed. Energies are electronic, with no zero-point energy unless they say so. PET-MAD ran with D3 dispersion. The slab is Al84Sc28, with its lowest 56 atoms held, in a cell of 2.03 nm² by 27.5 Å, with a dipole correction. Its k-mesh is 2×2 shifted for structures and 2×2 shifted for energies, which are extrapolated from a Gaussian smearing of 0.2 eV. Each energy had a search for lower electronic states. rev-vdW-DF2's also tested for a magnet, and the other methods have spin only where it found one. In a bond or a structure the slab's atoms are marked (s) and the layer's (l), and z is from the slab's highest atom under the layer alone. Atoms count as bonded within 1.22 times the sum of their covalent radii plus 0.1 Å, and hollows of different stacking aren't told apart. Wavenumbers are with the slab held still, so by the reduced mass the stretch of a bond to one of its atoms is too low, by up to about half where that atom is much the lighter. The layer is held still too, so the stretch of a heavy atom's bond to one of its light atoms can be several times too low. The layer's copies are spectators, and whatever the equation names is added to them. Every structure has that same count, which stay whole on the slab but are arranged anew, and its energy is taken against the layer alone, as its own search arranged it, which needn't be the lowest way. What is added can squeeze the spectators into the rest of a small cell, which can cost more than on a wide face at this coverage. Only a metal atom that is added, bare or in a complex, may bond to spectators, and not if one of its ligands is their like. Any other bond to one counts as another species, and so as another step. Whether such a layer would form, or last at a process's temperature, isn't tested here. Each reactant and product is at its lowest found, in a cell of its own with the whole layer. But Sc(N(CH3)2)3* was sought by landing the free molecule, so a lower form may lie behind a barrier. A path may pass through such a form, and the values still count from the given one.", "the_layer_alone_in_rev-vdW-DF2": {"copies_by_their_bonds": {"H to 2 Al and 1 Sc": 21}}, "search": "The learned potential PET-MAD began 18 scans and 40 guesses with the bonds half made, tried tops in 112 further arrangements of the spectators, and refined the lowest. DFT tried 2 of its lowest paths, and a lower one may exist. Moves between sites, of the spectators too, are taken to be faster than the step.", "known_errors": ["Against 15 barriers of small molecules on Ru, Rh, Ir and NiAl, derived from measurements (three are those of functionals that match molecular beams, one of them RPBE), the mean absolute error was 0.41 eV (46% of the mean size) in rev-vdW-DF2, 0.50 (55%) in r²SCAN+rVV10, 0.35 (39%) in optB88-vdW and 0.16 (18%) in RPBE. On average rev-vdW-DF2 put the 7 from the gas 0.56 eV (77%) too low, the 5 splittings on the surface 0.29 eV (31%) too low and the 3 recombinations 0.28 eV (22%) too high. In rev-vdW-DF2, 29 differences between them of over 0.2 eV (0.87 on average) were 58% off, and 86% had the right sign. So rev-vdW-DF2 missed our pass mark (0.2 eV and 25%, with differences under 50% off and 85% right in sign). RPBE met it. Trends between faces are barely tested. No measured case had a halogen, a precursor or a large ligand, or was on Mo or a silicide.", "In all 26 whole reactions that were checked against tabulated enthalpies (of metal halides, carbonyls and RuO₄), all four methods put the way from the gaseous precursor to the film too far uphill, by a mean 1.6 to 1.9 eV a molecule (47% to 57% of the mean size). Their spread doesn't show this error, and how it's shared among the steps is unknown.", "That check is of clean faces. Among spectators only two values were checked, water's binding among O on Ru and CO's barrier to burning among O on Rh (with 0.44 of a layer, against the measured 0.5), and the mean absolute error was 0.18 eV (20% of the mean size) in rev-vdW-DF2, 0.33 (37%) in r²SCAN+rVV10, 0.18 (21%) in optB88-vdW and 0.27 (30%) in RPBE. These are too few for a pass.", "A lower arrangement may exist. A fragment that is no step's reactant has seldom had such a start.", "Of 161 random states and tops on covered faces, a search twice as long from another seed found one lower by over 0.1 eV for 29 (18%), by 1.12 eV at most, and only a higher one for 25. It found one for 1 of the 2 that had none.", "In 14 random cases with no spin in the narrower cells, VASP's r²SCAN+rVV10 gave the saddles' heights over their two ends within 0.008 eV of this program's on average (1.0% of their mean size), and 0.04 eV at worst."], "outcome": "The top is a saddle that was converged on DFT's forces, with a negative curvature along its mode. DFT relaxations from its two sides gave the structures before and after it. Those could stop at 0.05 eV/Å, so either may be a shelf and no true minimum.", "top_above_the_reactants_eV": {"covered": {"rev-vdW-DF2": 0.96, "r²SCAN+rVV10": 0.99, "optB88-vdW": 1.06, "RPBE": 1.07, "range": "0.11 eV, 11% of their mean size (0.10 eV without RPBE)"}, "clean": {"rev-vdW-DF2": 0.74, "r²SCAN+rVV10": 0.74, "optB88-vdW": 0.82, "RPBE": 0.48}}, "top_above_the_free_molecule_eV": {"covered": {"rev-vdW-DF2": -1.17, "r²SCAN+rVV10": -1.2, "optB88-vdW": -1.42, "RPBE": 0.88, "range": "2.30 eV, 197% of their mean size (0.25 eV without RPBE)", "signs": "differ, but only by RPBE's"}, "clean": {"rev-vdW-DF2": -2.01, "r²SCAN+rVV10": -2.19, "optB88-vdW": -2.11, "RPBE": -0.27}}, "rise_of_the_top_from_the_clean_face_eV": {"rev-vdW-DF2": 0.84, "r²SCAN+rVV10": 0.99, "optB88-vdW": 0.69, "RPBE": 1.14, "range": "0.45 eV, 49% of their mean size (0.30 eV without RPBE)", "signs": "agree"}, "entrance": "PET-MAD pressed the molecule through the layer onto the slab and lifted it off in several ways, and DFT relaxed only the highest point of the lowest one or two, with the height of its centre held and springs that keep its bonds from stretching far, which can raise it. A point whose layer then moved by over 0.8 Å is passed over, so the easiest way in may be lower. It lay 2.8 Å from the slab, and at -0.67 eV against the free molecule in rev-vdW-DF2. So no clear barrier over the gas was seen, but the potential may hide one further in.", "rates": {"about": "By transition-state theory, at kT/h over the highest in free energy of the top and the two sides, with no tunnelling, diffusion or count of equivalent paths. Where two fragments meet, a constant is per site, and is to be multiplied by both coverages. The adsorbate's atoms vibrate harmonically on a rigid slab, with imaginary modes and those under 50 cm⁻¹ raised to that, which understates the entropy of what is loosely bound. They leave out the layer's own vibrations and the entropy of its arrangements. The products apart have no energy here, so no rise to them is counted.", "°C": [200, 300, 400], "forward": {"rev-vdW-DF2_zero_point_change_to_the_top_eV": 0.0, "rev-vdW-DF2_prefactor_over_the_top_at_300_°C_per_s": "2.0e+12", "log10_rate_constant_per_s": {"rev-vdW-DF2": [2.0, 3.8, 5.1], "r²SCAN+rVV10": [1.7, 3.5, 4.8], "optB88-vdW": [0.9, 2.9, 4.3], "RPBE": [0.8, 2.8, 4.2], "range": [1.2, 1.0, 0.9], "range_without_RPBE": [1.1, 0.9, 0.8]}}, "from_the_gas": {"about": "Of an ideal gas that is trapped at every collision, and then either leaves or takes this step, on 15 sites a nm². It assumes a free way to where the path begins, which may be a ready hole in the layer, so the real chance may be orders of magnitude lower.", "collisions_per_site_and_s_at_10_Pa": [6100.0, 5500.0, 5100.0], "log10_chance_per_collision_if_the_way_in_is_free": {"rev-vdW-DF2": [0.0, 0.0, -0.1], "r²SCAN+rVV10": [0.0, 0.0, 0.0], "optB88-vdW": [0.0, 0.0, 0.0], "RPBE": [-17.7, -15.9, -14.6], "range": [17.7, 15.9, 14.6], "range_without_RPBE": [0.0, 0.0, 0.1]}}}, "in_rev-vdW-DF2": {"apart": {"Sc(N(CH3)2)3*": "Sc to 3 Al and 2 Sc; N to 1 Sc (×2); Sc to a spectator's H"}, "along_the_path": {"before": {"eV_against_the_top_on_the_structures_mesh": -0.68, "parting_Sc1–N6_Å": 2.18, "bonded": "Sc to 2 Al and 1 Sc; N to 1 Al; N to 1 Sc; Sc to a spectator's H"}, "top": {"eV_against_the_top_on_the_structures_mesh": 0.0, "parting_Sc1–N6_Å": 3.26, "bonded": "Sc to 2 Al and 1 Sc; N to 1 Al and 1 Sc; N to 1 Sc; Sc to a spectator's H"}, "after": {"eV_against_the_top_on_the_structures_mesh": -0.6, "parting_Sc1–N6_Å": 4.91, "bonded": "Sc to 3 Al and 1 Sc; N to 1 Al and 1 Sc; N to 1 Sc; Sc to a spectator's H (×2)"}}, "at_the_top": {"bonds_to_the_slab_Å": {"Sc1–Al(s)": [2.81, 3.29], "Sc1–Sc(s)": [3.44], "N6–Al(s)": [2.04], "N6–Sc(s)": [2.46], "N15–Sc(s)": [2.42]}, "own_bonds_Å": {"C2–N6": 1.48, "Sc1–C7": 2.67, "N6–C7": 1.46, "Sc1–H8": 2.29, "Sc1–N15": 2.14, "C11–N15": 1.47, "Sc1–C16": 2.81, "N15–C16": 1.48, "Sc1–N24": 1.99, "C20–N24": 1.45, "N24–C25": 1.45}, "bader_charge_e": -0.33, "bader_charges_e": {"Sc1": 1.7, "C2": 0.3, "N6": -1.34, "C7": 0.27, "C11": 0.31, "N15": -1.19, "C16": 0.28, "C20": 0.33, "N24": -1.15, "C25": 0.35}, "work_function_eV": {"the_layer_alone": 4.1, "with_it": 3.52}, "wavenumbers_cm-1": "40i 37 61 68 75 95 105 121 125 146 151 177 181 191 207 237 242 244 266 271 288 303 315 325 331 380 403 467 517 534 871 883 926 1017 1023 1041 1055 1056 1059 1089 1092 1105 1106 1114 1137 1177 1191 1225 1351 1385 1387 1397 1404 1408 1410 1414 1418 1420 1424 1434 1438 1443 1448 1458 1459 1477 2680 2837 2840 2848 2864 2872 2876 2878 2887 2897 2910 2914 2918 2924 2925 2977 2979 3008", "to_the_nearest_spectators_Å": ["Sc1–H(l) 2.26", "H28–H(l) 2.38", "H3–H(l) 2.46"], "structure_Å": "Sc1 0.00 0.00 2.50; C2 4.04 0.93 2.83; H3 4.44 1.78 2.25; H4 4.90 0.39 3.26; H5 3.45 1.35 3.66; N6 3.22 0.04 1.99; C7 2.51 -0.82 2.92; H8 1.94 -0.23 3.69; H9 1.84 -1.54 2.41; H10 3.18 -1.45 3.54; C11 0.97 2.91 3.45; H12 1.96 2.83 2.99; H13 1.05 2.58 4.51; H14 0.70 3.99 3.47; N15 -0.03 2.13 2.71; C16 -1.34 2.32 3.37; H17 -1.28 2.16 4.46; H18 -1.74 3.33 3.20; H19 -2.09 1.61 2.96; C20 -0.50 -0.44 5.30; H21 -1.44 -0.15 5.83; H22 0.06 -1.13 5.97; H23 0.11 0.48 5.20; N24 -0.76 -1.05 4.01; C25 -1.51 -2.29 4.14; H26 -0.96 -3.03 4.76; H27 -2.49 -2.12 4.62; H28 -1.69 -2.74 3.15; Sc(s) 0.05 2.69 0.35; Al(s) -0.50 -0.01 -0.27; Al(s) 2.33 0.81 0.32; Sc(s) 4.44 -1.19 0.24; H(l) 0.21 -1.79 1.14; H(l) -2.73 -3.72 1.25; H(l) 6.17 2.95 0.95"}}, "notes_on_the_results": {"doubts": ["Sc(N(CH3)2)3*, with the layer, moves an atom of the slab by about 0.95 Å, so it doesn't simply lie on the face as that was cut."]}, "run_times": ["a search for a fragment's layers with the learned potential PET-MAD (160 atoms): 3,886 s on 16 vCPUs (AMD EPYC).", "anneals by molecular dynamics, and relaxations with a learned potential, and not DFT (133 atoms): 41 s on one shared H100.", "relaxations with a learned potential, and not DFT (133 atoms): 2 s on one shared H100.", "rev-vdW-DF2 relaxation of a slab in our DFT code, 4 runs (133 atoms): 80 to 128 s each on 16 vCPUs (AMD EPYC, Intel Xeon).", "rev-vdW-DF2 single point on a slab in our DFT code, with a search for lower electronic states, 4 runs (133 to 161 atoms): 42 to 341 s each on 16 vCPUs (AMD EPYC, Intel Xeon).", "a search for a fragment's poses with the learned potential PET-MAD (140 atoms): 2,097 s on 16 vCPUs (AMD EPYC).", "a search for a step's saddles with the learned potential PET-MAD, 2 runs (140 to 161 atoms): 2,473 to 2,489 s each on 16 vCPUs (AMD EPYC, Intel Xeon).", "a search for a fragment's poses among spectators with the learned potential PET-MAD (161 atoms): 1,581 s on 16 vCPUs (Intel Xeon).", "rev-vdW-DF2 search for a saddle and its ends in our DFT code, with the learned potential PET-MAD choosing the steps (161 atoms): 1,217 s on 16 vCPUs (AMD EPYC).", "r²SCAN+rVV10 single point on a slab in our DFT code, with a search for lower electronic states, 2 runs (133 to 161 atoms): 164 to 375 s each on 16 vCPUs (AMD EPYC, Intel Xeon).", "optB88-vdW single point on a slab in our DFT code, with a search for lower electronic states, 2 runs (133 to 161 atoms): 39 to 71 s each on 16 vCPUs (AMD EPYC).", "RPBE single point on a slab in our DFT code, with a search for lower electronic states, 2 runs (133 to 161 atoms): 30 to 115 s each on 16 vCPUs (AMD EPYC, Intel Xeon).", "rev-vdW-DF2 force constants of an adsorbate by finite differences in our DFT code, 5 runs (161 atoms): 678 to 5,795 s each on 16 vCPUs (AMD EPYC, Intel Xeon)."]}